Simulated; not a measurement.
{"formula": "NbV2Al2", "space_group": "C2/m", "property": "altermagnetism and spin splitting", "method": {"name": "r²SCAN", "program": "dft", "known_error": "Its classing of a given order agreed with a second analysis for all 137 antiferromagnets in our tests, so it is as sure as the calculated order and structure."}, "caution": "The crystal's structure or ground state is in some doubt; see the notes after the results.", "structure": {"cell": {"a": 9.427, "b": 3.284, "c": 6.738, "beta": 133.1}, "sites": [["Nb", "2a", 0, 0, 0], ["V", "4i", 0.3917, 0, 0.6126], ["Al", "4i", 0.1826, 0, 0.7751]], "relaxed_in": "r²SCAN", "starting_structure": "a calculated one from the Alexandria database"}, "values": {"is_altermagnet": false, "largest_spin_moment_within_a_sphere_μB": 0.63}, "ground_state": {"method": "r²SCAN", "program": "dft", "energy_above_hull_meV_per_atom": 129, "magnetic_order": "antiferromagnetic", "kind_of_order_is_decided_in_this_method": false}, "notes_on_the_results": {"notes": ["In the calculated order, spins are opposed in all of the V–V pairs at 2.57 Å and in 1/3 at 3.28 Å. The real crystal's pattern can be another.", "It isn't an altermagnet, since an inversion takes one spin's atoms to the other's, which makes the two spins' bands the same at every k-point. None of the orders that were searched is one.", "The remaining notes are on the crystal's structure and ground state.", "The magnetic order is undecided, since the lowest states are too close to rank with confidence. Only some starts reach its moments, and DFT often gives such a metal moments that the real one lacks, so this one's may not be real."]}}